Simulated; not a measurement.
{"formula": "AuAsF6", "space_group": "Ia-3", "property": "large polarons", "method": {"name": "r²SCAN, by Fröhlich's model and Feynman's solution of it, from the band masses, the Born charges and the vibrations at Γ", "program": "dft", "known_error": "In our tests on six simple semiconductors and halides, the electrons' coupling lay within 20% of the value that follows from measurements in five (listed by Devreese, arXiv:cond-mat/0004497) and was half of it in CuCl (whose measured phonon we took from memory), and holes, edges of d or f bands and compounds of Pb, Bi or Po weren't tested."}, "notes": ["Spin–orbit coupling is left out. Where an edge is made of the levels of Au or As, other than s levels, it can change that carrier's mass severalfold, and the other values change with the mass.", "Masses are in electron masses, at the polar phonons' energy from each band edge, and α is the Fröhlich coupling. The model leaves out short-range forces, which can trap a carrier whatever its α.", "The remaining notes are on the crystal's structure and ground state.", "With spin–orbit coupling a gap in r²SCAN is usually too narrow, so it needn't be nearer the real one than the gap without."], "caution": "Some of these results are doubtful; see the notes after them.", "values": {"electron_frohlich_coupling": null, "electron_polaron_binding_meV": null, "electron_polaron_mass_m_e": null, "hole_frohlich_coupling": null, "hole_polaron_binding_meV": null, "hole_polaron_mass_m_e": null, "mean_longitudinal_polar_phonon_meV": null}, "structure": {"cell": {"a": 9.504}, "sites": [["Au", "8a", 0, 0, 0], ["As", "8b", 0.25, 0.25, 0.25], ["F", "48e", 0.1116, 0.1443, 0.3084]], "relaxed_in": "r²SCAN", "starting_structure": "a calculated one from the Open Quantum Materials Database"}, "ground_state": {"method": "r²SCAN", "program": "dft", "energy_above_hull_meV_per_atom": 63, "magnetic_order": "none"}, "notes_on_the_results": {"notes": ["A vibration at Γ is too near zero to tell whether the crystal would distort. It lies at 14i cm⁻¹, and its kinetic energy is 77% Au and 14% F.", "ε∞ is 2.73. What follows is for the undistorted crystal, and leaves out any vibration that stays imaginary with the long wave's own field. By the others, 1/ε∞ − 1/ε₀, as a mean over directions, is 0.601, which is over 1/ε∞, as it can be only in an unstable crystal. The longitudinal polar modes that screen most lie between 1 and 88 meV. One mean stands for them only roughly. Of all this, only ε∞ counts as a value.", "Electrons, at Γ: the conductivity mass is 0.49, and α uses ⟨√m⟩² = 0.49. Summed over the polar modes, α is 30.27, and with a mean phonon of 5 meV the length √(ħ/2mω) is 40.7 Å. The polaron is bound by 466 meV, and its mass is 7900. The polaron's binding and mass are unsure, since so strongly coupled a carrier may well trap itself and hop, which a large polaron's model doesn't describe. None of these numbers for the electrons counts as a value, since the crystal may distort.", "Holes, at Γ: the conductivity mass is 5.2, and α uses ⟨√m⟩² = 5.0, over 5 bands. Summed over the polar modes, α is 95.84, and with a mean phonon of 5 meV the length √(ħ/2mω) is 12.8 Å. The polaron is bound by 4550 meV, and its mass is 9500000. The bands' mixing, which is left out, would make the polaron heavier. By direction and band, the masses run from about 2.3 to 12 or more, so one mass stands for them only roughly. The polaron's binding and mass are unsure, since so strongly coupled a carrier may well trap itself and hop, which a large polaron's model doesn't describe. None of these numbers for the holes counts as a value, since the crystal may distort.", "With so narrow a calculated gap, ε∞ and a light band's mass can be far off, and the polarons' values with them.", "The remaining notes are on the crystal's structure and ground state.", "The ground state's band edges weren't searched for again with spin–orbit coupling, so its gap with that may be too wide.", "In our tests on compounds of Rh, Ir, Pd, Pt or Au with oxygen or a halogen, so narrow a gap in r²SCAN was typically 45 to 65% narrower than HSE06's, which may itself be too wide."]}, "run_times": {"this_property": ["r²SCAN DFPT Γ-point phonons, permittivity and Born charges with their ground state (32 atoms, 4×4×4 k-mesh, 4×4×4 k-mesh for the field's response in a reduced basis): 17 min on 16 vCPUs (AMD EPYC).", "r²SCAN single point with band energies (32 atoms, 3×3×3 k-mesh, bands at 56 k-points): 75 s on 16 vCPUs (Intel Xeon).", "Together these used 5.0 vCPU-hours."]}}